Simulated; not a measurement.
{"formula": "GaAl7N8", "space_group": "Cm", "property": "a dopant's or impurity's charge states, levels and formation energy", "of": {"defect": "Ce on Ga's site"}, "series": ["Guests on Ga's site in GaAl7N8 (Cm)", "Ce on Ga's site in different crystals"], "results": {"r²SCAN": {"method": {"name": "r²SCAN supercell at one k-point, searched from several starting structures in PBEsol, corrected for its size, and set against HSE06's band edges, with the energies of the states that are stable or nearly so from a larger supercell of 128 atoms", "program": "VASP 6.6.1 for the supercells and the alignment of the band edges, and our DFT code for the host's permittivities, gap in HSE06 and competing phases, with our own scripts for the search, the relaxations and the size correction", "known_error": "Levels of a 4f shell weren't checked against measurement. In r²SCAN, Eu's lay 1.1 and 2.9 eV nearer the valence band, in two crystals, than an empirical model of spectra puts them. Formation energies were checked only for 8 interstitial 3d metals in Si, and were 0.43 eV (16%) from measured ones on average, and mostly too low.", "formation_energies": "They are VASP's, all raised by 0.01 eV, which is our DFT code's difference from it on single points at a charge of +1, each with its own elements. That is because VASP's PAW files here are lighter."}, "values": {"host_band_gap_in_HSE06_eV": 5.23, "stable_charges": [1, 0], "transition_levels": [{"charges": "+1/0", "above_valence_band_eV": 2.92, "below_conduction_band_eV": 2.31}], "formation_energy_with_fermi_level_at_valence_band_top_eV": {"+1": 0.43, "0": 3.35, "-1": 8.66, "-2": 14.69}, "formation_energy_with_fermi_level_in_mid_gap_eV": 3.05, "growth_for_these_energies": {"favours_the_defect": "most", "chemical_potentials_from_elements_at_0_K_eV": {"Ce": -2.2, "Ga": -0.1}, "in_equilibrium_with": ["solid GaN from the Materials Project", "solid CeN from the Materials Project"]}, "unpaired_electrons": {"+1": 0, "0": 1}, "capture_of_a_carrier": {"charge_before": 0, "captures": "hole", "zero_phonon_line_eV": 2.92, "relaxation_energy_eV": 0.54, "mean_phonon_energy_meV": 85, "huang_rhys_factor": 6.4, "classical_barrier_to_nonradiative_capture_eV": 2.58, "emission_peak_if_radiative_eV": 2.37, "emission_width_at_300_K_eV": 0.53}}, "bader_charges": {"method": "Bader's partition of r²SCAN's density in our DFT code, on VASP's structures and spins, in units of e. They are usually much smaller than formal charges.", "by_the_cell's_charge": {"+1": {"guest": 2.04, "atom_that_it_replaces": 1.65, "nearest_neighbours": [{"element": "N", "count": 4, "mean_charge": -2.21, "in_the_perfect_crystal": -2.29}]}, "0": {"guest": 1.76, "atom_that_it_replaces": 1.65, "nearest_neighbours": [{"element": "N", "count": 4, "mean_charge": -2.32, "in_the_perfect_crystal": -2.29}]}}}, "second_code": {"method": "Our DFT code repeated the stable states in r²SCAN as single points on VASP's structures and spins, with its own PAW files and its own energies of the elements. It then searched each for a lower electronic state, with the spin free and the atoms held. The structures, the band edges, any change in a larger supercell and any hydrogen-like estimate are taken from the first calculation, so those aren't checked.", "levels_above_valence_band": {"(+1/0)": {"VASP_eV": 2.92, "dft_eV": 2.85, "difference_as_percent_of_the_gap": -1.2}}, "formation_energy_from_the_elements_in_mid_gap": {"VASP_eV": 0.93, "dft_eV": 0.94, "difference_as_percent": 1.3}, "search_by_charge": {"+1": "It found no state more than 0.05 eV lower.", "0": "It found a state 0.06 eV below its first run, with the same spin, and that is the one compared with VASP's, which may be in either."}}, "g0w0": {"method": "Our DFT code ran G₀W₀ from r²SCAN, without spin–orbit coupling, on the host's own cell, with a k-mesh of 3×3×3, and on the defect's closed shells, with the supercell's 64 sites and one k-point. A closed shell's quasiparticle gives the level with the atoms held, and our own code corrects that for the cell's size, taking its charge as a point. VASP's energy of the relaxation that follows is added where an electron leaves, and subtracted where one arrives. A level that takes several electrons at once is the mean of its steps. These levels weren't converged in the cell's size or checked against measurements, and a d or f level can depend strongly on the functional from which G₀W₀ starts.", "host's_gap_eV": 5.96, "levels": {"(+1/0)": {"r²SCAN's_level_as_percent_of_HSE06's_gap": 56, "doubt": "Our DFT code warned of this quasiparticle, or it mixes several of r²SCAN's orbitals.", "G₀W₀'s_level_above_its_valence_band_eV": 2.86, "as_percent_of_its_gap": 48, "steps": [{"from_charge": 1, "to_charge": 0, "G₀W₀'s_level_with_the_atoms_held_eV": 3.4, "r²SCAN's_relaxation_energy_eV": 0.49, "change_in_a_larger_supercell_eV": -0.05}]}}}}, "HSE06": {"method": {"name": "HSE06 supercell at one k-point, with the atoms relaxed from where r²SCAN left them after a search in PBEsol, and corrected for its size, with r²SCAN's changes of energy in a larger supercell of 128 atoms", "program": "Our DFT code, after the semilocal runs in VASP 6.6.1, with our own scripts for the search, the relaxations and the size correction", "known_error": "Levels of a 4f shell weren't checked against measurement. In r²SCAN, Eu's lay 1.1 and 2.9 eV nearer the valence band, in two crystals, than an empirical model of spectra puts them."}, "values": {"host_band_gap_eV": 5.23, "stable_charges": [1, 0], "transition_levels": [{"charges": "+1/0", "above_valence_band_eV": 2.52, "below_conduction_band_eV": 2.71}], "capture_of_a_carrier": {"charge_before": 1, "captures": "electron", "zero_phonon_line_eV": 2.71, "relaxation_energy_eV": 0.74, "mean_phonon_energy_meV": 92, "huang_rhys_factor": 8.0, "classical_barrier_to_nonradiative_capture_eV": 1.32, "emission_peak_if_radiative_eV": 1.97, "emission_width_at_300_K_eV": 0.63}}}, "DD-RSH-CAM": {"method": {"name": "DD-RSH-CAM supercell at one k-point, with the atoms relaxed from where r²SCAN left them after a search in PBEsol, and corrected for its size, with r²SCAN's changes of energy in a larger supercell of 128 atoms", "program": "Our DFT code, after the semilocal runs in VASP 6.6.1, with our own scripts for the search, the relaxations and the size correction", "known_error": "Levels of a 4f shell weren't checked against measurement. In r²SCAN, Eu's lay 1.1 and 2.9 eV nearer the valence band, in two crystals, than an empirical model of spectra puts them."}, "values": {"host_band_gap_eV": 5.99, "stable_charges": [1, 0], "transition_levels": [{"charges": "+1/0", "above_valence_band_eV": 3.21, "below_conduction_band_eV": 2.78}], "capture_of_a_carrier": {"charge_before": 0, "captures": "hole", "zero_phonon_line_eV": 3.21, "relaxation_energy_eV": 0.84, "mean_phonon_energy_meV": 85, "huang_rhys_factor": 9.8, "classical_barrier_to_nonradiative_capture_eV": 1.67, "emission_peak_if_radiative_eV": 2.37, "emission_width_at_300_K_eV": 0.65}}}}, "agreement": "The functionals r²SCAN, HSE06 and DD-RSH-CAM agree that this defect can turn positive (a donor level), and that it is stable at a charge of +1 and 0. A level counts here however deep it is, and needn't dope the crystal. The one level that can be compared is (+1/0): r²SCAN, HSE06 and DD-RSH-CAM put it 56%, 48% and 54% of the way up their gaps, and differ by 8% of the gap. These results aren't independent: the hybrids start from r²SCAN's structures and spins, or from each other's, and try no other charge, and r²SCAN takes HSE06's band edges.", "formation_energy_from_the_elements_in_mid_gap": {"about": "The guest comes from its element at 0 K, and any atom that it replaces returns to its own, so no compound limits their chemical potentials. The Fermi level is in the middle of HSE06's gap, and each method has its own lowest charge there. The elements have r²SCAN's structures and magnetic orders in each method, but for weak moments and moves worth under 0.05 eV, and any change that r²SCAN found in a larger supercell is added in each. Unless it's noted otherwise, the r²SCAN and rev-vdW-DF2 values are VASP's, shifted by our DFT code's difference from it on single points in r²SCAN. The HSE06 value comes from the same code and supercells as its levels, with no dispersion forces. The rev-vdW-DF2 value comes from single points in VASP on r²SCAN's structures and spins, at each charge within 0.5 eV of the lowest in r²SCAN. HSE06's and rev-vdW-DF2's formation energies haven't been checked against measurements. The charge in mid-gap is +1 in r²SCAN, 0 in HSE06, +1 in rev-vdW-DF2. HSE06's value rests on elemental Ce, and a hybrid is poorly suited to a metal with partly filled d bands.", "r²SCAN": {"program": "VASP, shifted towards our DFT code", "charge": 1, "energy_eV": 0.94}, "HSE06": {"program": "our DFT code", "charge": 0, "energy_eV": 0.39, "by_charge_with_fermi_level_at_valence_band_top_eV": {"+1": -2.13, "0": 0.39}}, "rev-vdW-DF2": {"program": "VASP, shifted towards our DFT code", "charge": 1, "energy_eV": 1.18}, "agreement": {"on_the_sign": "they agree", "spread_eV": 0.79, "spread_as_percent_of_the_mean_size": 94}}, "explaining_quantities": {"about": "These are for the first supercell, and the charges that came out stable, except those whose energy is only an estimate. Each functional relaxes from the last one's structure, and stops once it's predicted to gain under 8 meV more (16 in r²SCAN, after its first step), so distances may be a few hundredths of an Å off its own minimum, or still the last one's. One k-point can split bonds that should be equal, by as much as 6% for a soft centre in a narrow gap, and so a splitting of that size doesn't show a real distortion. A guest's move off its site may be false too. Orbitals are Kohn–Sham ones at the supercell's one k-point, which misses the band edges, and count from that functional's own valence-band top with no correction for the cell's charge, so they aren't transition levels. The nearest atoms needn't all be bonded.", "host_band_edges_on_r²SCAN's_structure_with_the_mean_potentials_aligned": {"r²SCAN": {"valence_band_top_eV": 0.0, "conduction_band_bottom_eV": 4.48}, "HSE06": {"valence_band_top_eV": -0.63, "conduction_band_bottom_eV": 4.59}}, "host_static_permittivity_in_r²SCAN_principal_values": [8.0, 8.0, 9.3], "r²SCAN": {"moments_and_shares": "within VASP's atomic spheres", "nearest_atoms_of_the_replaced_atom_Å": {"N": [1.94, 1.94, 1.94, 1.95]}, "by_charge": {"+1": {"nearest_atoms_Å": {"N": [2.17, 2.17, 2.18, 2.23]}, "guest_off_its_site_Å": 0.05, "largest_move_of_a_host_atom_Å": 0.26, "the_cell's_moment_μB": 0, "highest_filled_orbital": {"eV": -0.17, "percent_on_the_guest": 12}, "lowest_empty_orbital": {"eV": 1.91, "percent_on_the_guest": 99}}, "0": {"nearest_atoms_Å": {"N": [2.22, 2.22, 2.23, 2.29]}, "guest_off_its_site_Å": 0.02, "largest_move_of_a_host_atom_Å": 0.32, "the_cell's_moment_μB": 1, "moment_on_the_guest_μB": 0.85, "highest_filled_orbital": {"eV": 3.24, "percent_on_the_guest": 95}, "lowest_empty_orbital": {"eV": 3.96, "percent_on_the_guest": 98}}}}, "HSE06": {"moments_and_shares": "Hirshfeld's and Voronoi's, in our DFT code", "nearest_atoms_of_the_replaced_atom_Å": {"N": [1.93, 1.93, 1.94, 1.95]}, "by_charge": {"+1": {"nearest_atoms_Å": {"N": [2.14, 2.14, 2.14, 2.2]}, "guest_off_its_site_Å": 0.06, "largest_move_of_a_host_atom_Å": 0.23, "the_cell's_moment_μB": 0, "highest_filled_orbital": {"eV": -0.23, "percent_on_the_guest": 4}, "lowest_empty_orbital": {"eV": 3.53, "percent_on_the_guest": 82}}, "0": {"nearest_atoms_Å": {"N": [2.23, 2.23, 2.24, 2.29]}, "guest_off_its_site_Å": 0.02, "largest_move_of_a_host_atom_Å": 0.33, "the_cell's_moment_μB": 1, "moment_on_the_guest_μB": 0.97, "highest_filled_orbital": {"eV": 2.51, "percent_on_the_guest": 92}, "lowest_empty_orbital": {"eV": 5.88, "percent_on_the_guest": 34}}}}, "DD-RSH-CAM": {"moments_and_shares": "Hirshfeld's and Voronoi's, in our DFT code", "nearest_atoms_of_the_replaced_atom_Å": {"N": [1.93, 1.93, 1.94, 1.95]}, "by_charge": {"+1": {"nearest_atoms_Å": {"N": [2.14, 2.14, 2.14, 2.19]}, "guest_off_its_site_Å": 0.05, "largest_move_of_a_host_atom_Å": 0.22, "the_cell's_moment_μB": 0, "highest_filled_orbital": {"eV": -0.26, "percent_on_the_guest": 2}, "lowest_empty_orbital": {"eV": 5.5, "percent_on_the_guest": 69}}, "0": {"nearest_atoms_Å": {"N": [2.23, 2.23, 2.24, 2.29]}, "guest_off_its_site_Å": 0.02, "largest_move_of_a_host_atom_Å": 0.33, "the_cell's_moment_μB": 1, "moment_on_the_guest_μB": 0.98, "highest_filled_orbital": {"eV": 1.4, "percent_on_the_guest": 87}, "lowest_empty_orbital": {"eV": 6.98, "percent_on_the_guest": 5}}}}}, "structure": {"host": {"relaxed_in": "r²SCAN", "relaxed_by": "our DFT code", "cell": {"a": 10.019, "b": 6.231, "c": 7.364, "beta": 132.87}, "sites": [["Ga", "2a", 0, 0, 0], ["Al", "2a", 0.0854, 0, 0.6667], ["Al", "2a", 0.5012, 0, 0.0005], ["Al", "2a", 0.5827, 0, 0.666], ["Al", "4b", 0.2511, 0.2502, 0.5008], ["Al", "4b", 0.3348, 0.2494, 0.1681], ["N", "2a", 0.3109, 0, 0.0007], ["N", "2a", 0.3929, 0, 0.6667], ["N", "2a", 0.8052, 0, 1], ["N", "2a", 0.8928, 0, 0.6602], ["N", "4b", 0.0613, 0.2506, 0.5008], ["N", "4b", 0.1471, 0.2548, 0.1709]], "starting_structure": "an ordered model of a disordered alloy, made by putting other elements into a structure from the Materials Project or the Crystallography Open Database and relaxing it with the learned potential PET-OMat"}, "defect_in_r²SCAN": {"supercell_vectors_Å": [[-5.009, -6.231, -5.396], [5.009, -6.231, 5.396], [-5.01, -6.231, 5.398]], "the_16_nearest_atoms_from_the_guest_by_charge_Å": {"+1": [["N", 0.65, -1.78, 1.05], ["N", 0.65, 1.79, 1.05], ["N", 0.67, 0.0, -2.07], ["N", -2.23, 0.0, 0.02], ["N", 2.95, 0.0, 0.02], ["Al", 2.52, -1.62, 0.97], ["Al", 2.52, 1.62, 0.97], ["Al", 2.55, 0.0, -1.86], ["Al", -0.04, -3.19, 0.03], ["Al", -0.04, -1.59, -2.77], ["Al", -0.04, 3.2, 0.03], ["Al", -0.04, 1.59, -2.77], ["Al", -2.65, 0.0, -1.82], ["Al", -0.04, -1.61, 2.78], ["Al", -0.04, 1.62, 2.78], ["Al", -2.64, -1.59, 0.95]], "0": [["N", 0.71, 1.81, 1.07], ["N", 0.71, -1.81, 1.07], ["N", 0.73, 0.0, -2.11], ["N", -2.29, 0.0, 0.0], ["N", 3.03, 0.0, 0.01], ["Al", 2.55, 1.61, 0.96], ["Al", 2.55, -1.61, 0.96], ["Al", 0.0, 3.17, 0.03], ["Al", 0.0, -3.17, 0.03], ["Al", 0.0, -1.57, -2.76], ["Al", 0.0, 1.57, -2.76], ["Al", 2.57, 0.0, -1.87], ["Al", 0.0, 1.61, 2.76], ["Al", 0.0, -1.61, 2.76], ["Al", -2.62, -1.58, 0.93], ["Al", -2.62, 1.58, 0.93]]}}}, "notes": {"on all the methods": ["Charges from +1 to −3 were calculated, in a supercell of 64 atoms whose images lie 9.6 Å apart. There, at one mean-value k-point, away from Γ, VASP relaxed 39 defect structures with PBEsol, and then, with r²SCAN, the best at each charge that the defect held. A relaxation stops, often at its first step in the second functional, once it is predicted to gain under 4 meV more in the first or 8 meV in the second (16 after its first step), and that gain is counted. One that runs out of steps may have up to 50 meV left. The size correction (after Kumagai and Oba) uses a static permittivity of 8.0 to 9.3 by axis. Of the structures in PBEsol, 12 began from random distortions, at charges of +1, 0 and −1. Where PBEsol left other forms near the best there, the lowest few were relaxed in r²SCAN too. Last, one in PBEsol began from the best structure of a nearby charge. That stage found no clearly lower state that is counted.", "Only the nearest neighbours are listed, so longer bonds may be left out.", "Every value leaves out spin–orbit coupling, which in r²SCAN hardly changes the host's gap.", "The host was relaxed with its symmetry kept. On a coarser k-mesh that both codes took, VASP's gap with the supercell's PAW files differs from our DFT code's in HSE06 by −0.008 eV (−0.2%), and in DD-RSH-CAM by −0.045 eV (−0.7%). The conduction-band bottom is set by our DFT code's gap, so depths below it from VASP's cells would change by as much against VASP's own.", "DD-RSH-CAM's share of exact exchange comes from the electronic permittivity in r²SCAN, and wasn't made self-consistent. Fitted to the screening in the random-phase approximation on r²SCAN's bands, its inverse range is 1.44 Å⁻¹.", "The search can still miss a lower structure. In 91 settled defects of a random sample, twelve further random starting structures at each charge that they held lowered the least energy at some Fermi level by over 0.1 eV in 11, in r²SCAN's first supercell. The median of those falls was 0.4 eV (17% of the gap), and the largest 1.9 eV. Counting unstable charges too, 27 of 424 states fell by over 0.1 eV. This record's values include no such further random structures.", "To scale any error here, 0.1 eV is 1.9% of this crystal's gap in HSE06. The tests and other runs of ours that the methods' notes cite mostly used earlier builds of the programs."], "on r²SCAN": ["Aligned by the mean electrostatic potential, HSE06's valence-band top lies 0.63 eV below r²SCAN's, and its conduction-band bottom 0.11 eV above r²SCAN's, whose gap is 4.48 eV with the supercell's settings. Unless it is said below, a deep level stays put while those edges move, so its depth changes by that edge's shift.", "With r²SCAN, VASP also relaxed the states that are stable or nearly so in a larger supercell, of 128 atoms whose images lie 11.8 Å apart, and corrected them likewise. That changed their energies by +0.09 eV at +1, +0.04 eV at 0 and +0.04 eV at −1. The results include those changes, while the structures and the relaxation that follows a capture are the first cell's. Any other charge takes the change of the nearest one that was repeated. Counting from the valence-band top, the first cell alone gave (+1/0) at 2.97 eV.", "No negative state was found to be stable in the gap (though the crossing (0/−1) lies only 0.08 eV inside the conduction band).", "At a charge of +1, it has 4 N at 2.17 to 2.23 Å, where Ga had 4 N at 1.94 Å. At a charge of 0, with one unpaired electron and 90% of the atoms' spin on one Ce, it has 4 N at 2.22 to 2.29 Å, where Ga had 4 N at 1.94 Å.", "These energies put the crystal 2 meV per atom above its competing phases of other formulas, which is within the functional's error, so it is taken as level with them, which narrows the chemical potentials' range or fixes them.", "At a charge of 0 the defect can capture a hole from the valence-band top, which frees 2.92 eV. The atoms then move, by 0.8 amu^½ Å in mass-weighted distance, and give 0.54 eV to phonons, so the emission peaks at 2.37 eV. Of that relaxation, 0.23 eV is the correction for the cell's size, mostly for the ions' polarisation beyond it. The motion and its forces are only those within the cell. By the forces that set off that motion, the phonons' mean energy is 85 meV, and so the Huang–Rhys factor is 6.4. That makes the band 0.51 eV wide at half its height in the cold, and 0.53 eV at 300 K. The two states' parabolas cross 2.6 eV up, which is the classical barrier to capture without light. Any error in HSE06's gap passes into these energies. Stiff modes rule the phonons' mean energy, so the Huang–Rhys factor is a lower bound. This isn't the light of a transition within Ce's own d or f shells, which wasn't calculated. In our tests of an earlier version of this method in GaN, emission peaks were 0.15 to 0.9 eV too low, or 4 to 26% of its gap.", "Where Ce has a partly filled d or f shell, its levels are less sure, since r²SCAN misplaces such a shell. Spin–orbit coupling is left out, though it is strong in the f shell of Ce.", "With the Fermi level at the valence-band top, the formation energy is 21.23 eV at a charge of −3. By these runs that charge is never stable, and in a larger cell the defect may not keep it.", "N₂ is taken as no richer than at 1000 K and 1 bar, and all else is at 0 K.", "HSE06 often makes so wide a gap too narrow, by a few tenths of an eV or, in the widest, by over 2 eV, so levels may lie further from one edge or both than is given, and one just inside the true gap may be missed. The edges' error also passes into the formation energies of charged states, and of those with a shallow or localised carrier.", "The chemical potentials rest on energies at 0 K in r²SCAN, by our DFT code, of the elements, the host and any competing phases, each relaxed within its symmetry and searched for lower magnetic states in small cells. Those phases were picked from lists of known and predicted crystals by earlier calculations and learned potentials' estimates, so one may have been missed. Unmeasured cells that seem to be only the host with a little of the guest weren't counted.", "The formation energy depends only on the difference between the two chemical potentials, and other pairs may give the same."], "on HSE06": ["Our DFT code then relaxed the perfect cell and five of the defect's structures in HSE06, on the same lattice. The perfect cell's atoms moved by up to 0.01 Å, which gained 0.01 eV, and the defect's structures were given the same moves beforehand. The valence-band top and the gap of 5.23 eV are HSE06's by our DFT code for the crystal's own cell, whose atoms were relaxed likewise, but on a k-mesh and with its symmetry kept. That hardly changed the gap.", "At each structure's end our DFT code searched for a lower electronic state, with the net spin free. The atoms were held in that search, so it can miss a state that is lower only once they have moved. For the states that count it found none more than 0.03 eV lower.", "With r²SCAN, VASP also relaxed the states that are stable or nearly so in a larger supercell, of 128 atoms whose images lie 11.8 Å apart, and corrected them likewise. That changed their energies by +0.09 eV at +1, +0.04 eV at 0 and +0.04 eV at −1. HSE06 wasn't run in that cell, and its energies at those charges are given the same changes. Any other charge takes the change of the nearest one that was repeated.", "As the Fermi level rises through the gap, the defect's charge goes from +1 to 0. (+1/0) lies 2.52 eV above the valence-band top and 2.71 eV below the conduction-band bottom. No negative state was found to be stable in the gap (though the crossing (0/−1) lies only 0.35 eV inside the conduction band).", "Counting from the valence-band top, the study from r²SCAN's energies, in the same gap, has (+1/0) at 2.92 eV.", "At a charge of +1, it has 4 N at 2.14 to 2.20 Å, where Ga had 4 N at 1.93 Å. At a charge of 0, with one unpaired electron and 94% of the atoms' spin on one Ce, it has 4 N at 2.23 to 2.29 Å, where Ga had 4 N at 1.93 Å.", "The defect's own relaxation in HSE06 gained 0.04 eV at +1, 0.02 eV at 0, 0.12 eV at −1, 0.04 eV at −2 and 0.05 eV at −3.", "At a charge of +1 the defect can capture an electron from the conduction-band bottom, which frees 2.71 eV. The atoms then move, by 0.9 amu^½ Å in mass-weighted distance, and give 0.74 eV to phonons, so the emission peaks at 1.97 eV. Of that relaxation, 0.25 eV is the correction for the cell's size, mostly for the ions' polarisation beyond it. The motion and its forces are only those within the cell. By the forces that set off that motion, the phonons' mean energy is 92 meV, and so the Huang–Rhys factor is 8.0. That makes the band 0.61 eV wide at half its height in the cold, and 0.63 eV at 300 K. The two states' parabolas cross 1.3 eV up, which is the classical barrier to capture without light. Any error in HSE06's gap passes into these energies. Stiff modes rule the phonons' mean energy, so the Huang–Rhys factor is a lower bound. This isn't the light of a transition within Ce's own d or f shells, which wasn't calculated. This hybrid's light, as it's calculated here, wasn't checked against measurement.", "Where Ce has a partly filled d or f shell, its levels are less sure, since its starting structures and spins come from semilocal functionals, and a hybrid too can misplace such a shell. Spin–orbit coupling is left out, though it is strong in the f shell of Ce.", "HSE06 often makes so wide a gap too narrow, by a few tenths of an eV or, in the widest, by over 2 eV, so levels may lie further from one edge or both than is given, and one just inside the true gap may be missed."], "on DD-RSH-CAM": ["Our DFT code then relaxed the perfect cell and five of the defect's structures in DD-RSH-CAM, on the same lattice. The perfect cell's atoms moved by up to 0.01 Å, which gained 0.00 eV, and the defect's structures were given the same moves beforehand. The valence-band top and the gap of 5.99 eV are DD-RSH-CAM's by our DFT code for the crystal's own cell, whose atoms were relaxed likewise, but on a k-mesh and with its symmetry kept. That hardly changed the gap. DD-RSH-CAM's share of exact exchange falls from 100% at short range to 23% at long range, which is the inverse of the crystal's electronic permittivity, and is half way between at 0.3 Å.", "At each structure's end our DFT code searched for a lower electronic state, with the net spin free. The atoms were held in that search, so it can miss a state that is lower only once they have moved. For the states that count it found none more than 0.03 eV lower.", "With r²SCAN, VASP also relaxed the states that are stable or nearly so in a larger supercell, of 128 atoms whose images lie 11.8 Å apart, and corrected them likewise. That changed their energies by +0.09 eV at +1, +0.04 eV at 0 and +0.04 eV at −1. DD-RSH-CAM wasn't run in that cell, and its energies at those charges are given the same changes. Any other charge takes the change of the nearest one that was repeated.", "As the Fermi level rises through the gap, the defect's charge goes from +1 to 0. (+1/0) lies 3.21 eV above the valence-band top and 2.78 eV below the conduction-band bottom. No negative state was found to be stable in the gap (though the crossing (0/−1) lies only 0.43 eV inside the conduction band).", "Counting from the valence-band top, the study from r²SCAN's energies, in HSE06's gap of 5.2 eV, has (+1/0) at 2.92 eV. That puts (+1/0) 2.31 eV below HSE06's conduction-band bottom.", "At a charge of +1, it has 4 N at 2.14 to 2.19 Å, where Ga had 4 N at 1.94 Å. At a charge of 0, with one unpaired electron and 95% of the atoms' spin on one Ce, it has 4 N at 2.23 to 2.29 Å, where Ga had 4 N at 1.94 Å.", "The defect's own relaxation in DD-RSH-CAM gained 0.06 eV at +1, 0.02 eV at 0, 0.22 eV at −1, 0.12 eV at −2 and 0.10 eV at −3.", "At a charge of 0 the defect can capture a hole from the valence-band top, which frees 3.21 eV. The atoms then move, by 1.0 amu^½ Å in mass-weighted distance, and give 0.84 eV to phonons, so the emission peaks at 2.37 eV. Of that relaxation, 0.25 eV is the correction for the cell's size, mostly for the ions' polarisation beyond it. The motion and its forces are only those within the cell. By the forces that set off that motion, the phonons' mean energy is 85 meV, and so the Huang–Rhys factor is 9.8. That makes the band 0.63 eV wide at half its height in the cold, and 0.65 eV at 300 K. The two states' parabolas cross 1.7 eV up, which is the classical barrier to capture without light. Any error in DD-RSH-CAM's gap passes into these energies. Stiff modes rule the phonons' mean energy, so the Huang–Rhys factor is a lower bound. This isn't the light of a transition within Ce's own d or f shells, which wasn't calculated. This hybrid's light, as it's calculated here, wasn't checked against measurement.", "Where Ce has a partly filled d or f shell, its levels are less sure, since its starting structures and spins come from semilocal functionals, and a hybrid too can misplace such a shell. Spin–orbit coupling is left out, though it is strong in the f shell of Ce."]}, "run_times": ["HSE06 single point, with a search for lower states, in our DFT code, 2 runs (64 atoms): 99 to 1,042 s each on 8 vCPUs (AMD EPYC).", "HSE06 relaxation, with a search for lower states, in our DFT code, 6 runs (64 atoms): 53 to 1,106 s each on 8 vCPUs (AMD EPYC, Intel Xeon).", "HSE06 band edges of the host in our DFT code (16 atoms): 16 s on 16 vCPUs (AMD EPYC).", "HSE06 relaxation of the host's own cell in our DFT code (16 atoms): 155 s on 8 vCPUs (Intel Xeon).", "HSE06 band edges of the host in our DFT code (16 atoms): 84 s on 8 vCPUs (Intel Xeon).", "DD-RSH-CAM single point, with a search for lower states, in our DFT code, 2 runs (64 atoms): 124 to 304 s each on 8 vCPUs (AMD EPYC, Intel Xeon).", "DD-RSH-CAM relaxation, with a search for lower states, in our DFT code, 6 runs (64 atoms): 70 to 3,058 s each on 8 vCPUs (AMD EPYC, Intel Xeon).", "DD-RSH-CAM band edges of the host in our DFT code (16 atoms): 28 s on 16 vCPUs (AMD EPYC).", "DD-RSH-CAM relaxation of the host's own cell in our DFT code (16 atoms): 94 s on 8 vCPUs (AMD EPYC).", "DD-RSH-CAM band edges of the host in our DFT code (16 atoms): 79 s on 8 vCPUs (AMD EPYC).", "HSE06 single point of a reference in our DFT code, 2 runs (1 to 4 atoms): 38 to 41 s each on 8 vCPUs (AMD EPYC).", "r²SCAN single point, with a search for lower states, in our DFT code, 3 runs (64 atoms): 20 to 571 s each on 8 vCPUs (AMD EPYC, Intel Xeon).", "r²SCAN single point of a reference in our DFT code, 2 runs (1 to 4 atoms): 4 to 9 s each on 8 vCPUs (AMD EPYC).", "G₀W₀ of the host in our DFT code (16 atoms): 24 s on 16 vCPUs (AMD EPYC).", "G₀W₀ of a doped supercell in our DFT code (64 atoms): 25 s on 16 vCPUs (AMD EPYC)."]}